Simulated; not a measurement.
{"formula": "Ca2PaN3", "space_group": "Immm", "property": "band gap", "method": {"name": "HSE06, without phonons or spin–orbit coupling, but for the values that name the coupling", "program": "dft", "known_error": "In our three tests on gaps that end in an empty f level, HSE06 without spin–orbit coupling lay 0 to 1.1 eV above the measured optical gap."}, "notes": ["The change that spin–orbit coupling makes to the gap is from HSE06 made self-consistent with it.", "Coordinates of k are in the reciprocal axes of the conventional cell.", "The remaining notes are on the crystal's structure and ground state.", "Few compounds of Pa have been made, so a missing competing phase is likelier than usual."], "structure": {"cell": {"a": 3.553, "b": 4.854, "c": 10.566}, "sites": [["Ca", "4i", 0, 0, 0.3335], ["Pa", "2a", 0, 0, 0], ["N", "2d", 0.5, 0, 0.5], ["N", "4j", 0.5, 0, 0.1396]], "relaxed_in": "r²SCAN", "starting_structure": "a calculated one from the Open Quantum Materials Database"}, "values": {"band_gap_eV": 2.38, "gap_type": "direct", "valence_top_at": "zone-boundary point k = (0.5, 0, 0.5)", "conduction_bottom_at": "zone-boundary point k = (0.5, 0, 0.5)", "least_direct_gap_eV": 2.38, "band_gap_with_spin_orbit_eV": 2.15, "least_direct_gap_with_spin_orbit_eV": 2.15}, "ground_state": {"method": "r²SCAN", "program": "dft", "energy_above_hull_meV_per_atom": 20, "band_gap_eV": 1.69, "band_gap_with_spin_orbit_eV": 1.49, "magnetic_order": "none"}, "notes_on_the_results": {"notes": ["The remaining notes are on the crystal's structure and ground state.", "The crystal lies 20 meV per atom above another structure of this formula, one built by analogy with a form of Sr₂PaN₃, in space group Fddd."]}, "run_times": {"this_property": ["HSE06 single point with band energies (6 atoms, 135 k-points, bands at 6 k-points): 44 s on 16 vCPUs (AMD EPYC).", "HSE06 single point (6 atoms, 48 k-points): 9 s on 16 vCPUs (AMD EPYC).", "HSE06+SOC single point (6 atoms, 48 k-points): 44 s on 16 vCPUs (AMD EPYC).", "Together these used 26 vCPU-minutes."]}}